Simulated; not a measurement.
{"material": "amorphous SiO₂/largely crystalline HfO₂ with an oxide layer of 50% Mo and 50% P", "family": "dipole layers between amorphous silica and largely crystalline hafnia", "design": {"dopant": "Mo", "codopant": "P", "share": 50}, "added_cations_1e14_per_cm2": {"Mo": 3.63, "P": 3.63}, "method": "Learned potentials made this structure. NEP89 quenched the two films, and PET-MAD relaxed them, and then, with every mass set to 25 u, melted the middle of the stack at 5000 K, held it at 3200 K for 4.5 ps, cooled it to 1400 K in 9 ps and then to 100 K, and relaxed it. r²SCAN at 500 eV (PAW, Γ point, dipole correction) then relaxed it for up to 12 steps, towards 0.12 eV/Å. Atoms tagged 0 stayed where the potentials put them, and those tagged 2 moved as one body. The undoped stacks' and crystalline oxides' values were calculated beforehand in the DFT code, with the same PAW files. A threshold shift is the vacuum step of a blank, which is the same stack with a layer of HfO₂, less this stack's. In trials with P alone, no chain of bonds joined the silica to the hafnia in 3 of 16 cells. The shift of such a cell is that of two separate faces with the oxide between them, and not of a bonded gate stack.", "check_against_measurements": "This method missed its check: for six elements, differences between mean shifts were 0.32 V off, where 0.25 was allowed and predicting no change gives 0.44. That supports a large change's direction, and not its size. The other quantities are unchecked. No measured shift was compared for Mo. No measured shift was compared for P.", "limits": "There is no silicon channel, gate metal or fixed charge, and the layer was put at the interface by hand. The potentials have no explicit long-range electrostatics. PET-MAD's energies favour large dipoles more than r²SCAN's do, so it probably exaggerates differences between layers. The slab's free faces can set its gap. The melt's height is fixed by an assumed volume for each oxide, which the added thickness mostly repeats.", "note": "This is one small glass. Its step scatters from glass to glass by 0.6 to 1.2 V, depending on the layer, so only the mean of many is a prediction. A state's shares are as the DFT code divides it among the atoms, and another division would give other shares.", "zero_of_the_shifts": "The blank only adds HfO₂ to HfO₂, which should shift nothing, yet its vacuum step lies 0.26 ± 0.05 V from that of the stack with no layer, for an unknown cause. So the zero of these shifts is unsure by about that much, and those from the blank were mostly more negative than the measured ones.", "threshold_shift_of_all_cells_V": {"mean": -0.335, "standard_error": 0.084, "cells": 124, "mean_from_the_stack_with_no_layer": -0.061}, "r2SCAN": {"vacuum_step_hafnia_less_silica_eV": 1.39, "slab_gap_eV": 0.859, "highest_filled_state_shares": {"Si": 0.0, "O": 0.95, "Hf": 0.04, "Mo": 0.0, "P": 0.0}, "lowest_empty_state_shares": {"Si": 0.01, "O": 0.36, "Hf": 0.02, "Mo": 0.6, "P": 0.01}, "threshold_shift_V": -1.786, "largest_force_left_eV_per_angstrom": 0.091, "dopants": {"Mo": {"effective_coordination_number": 3.89, "oxygen_bond_angstrom": 1.795, "share_of_its_oxygens_on_Si": 0.16, "share_of_its_oxygens_on_Hf": 0.37}, "P": {"effective_coordination_number": 3.94, "oxygen_bond_angstrom": 1.54, "share_of_its_oxygens_on_Si": 0.12, "share_of_its_oxygens_on_Hf": 0.56}}, "Si_O_Si_bridges": 44, "oxygens_on_one_Si": 8, "O_O_bonds": 0}, "structure_from_the_learned_potentials": {"cell_angstrom": [10.5, 10.5, 32.0], "elements": "Si O O Si Si Si Si O O Si Si O Si O O O O O O Si O O Si O O O O Si O Si O Si O O O O O O Si O O O Si O Si O Si Si O Si O Si Si O O Si O O O O O O O Si O Si O O O O O O O O O O Hf O O O O O O Hf Hf O Hf Hf Hf Hf O Hf O O Hf Hf Hf O O O O O O Hf Hf O O O O O O O Hf O O Hf O O O O O Hf O Hf O O O O O O O Hf O Hf O Hf Hf O O O Hf O Hf Hf O O O O O Mo P P O O O O O O Mo O P O O O O O O Mo O O Mo O P O", "tags": "111001111100101010001101100110101000101010111000011100101001101101110101111211211211111112111211211121221121112122111221211122121221121121112211111111111111111111111111111111", "positions_angstrom": [[9.391, 0.844, 13.918], [4.276, 4.301, 10.912], [3.452, 8.534, 12.388], [3.596, 3.694, 6.888], [5.059, 10.08, 8.708], [8.682, 4.689, 11.987], [3.544, 5.642, 11.343], [9.709, 10.488, 12.615], [0.179, 1.721, 14.375], [1.959, 9.108, 12.671], [6.963, 6.134, 8.476], [6.933, 4.547, 8.766], [9.931, 9.534, 11.336], [4.485, 0.013, 5.498], [8.469, 4.304, 13.528], [4.47, 0.942, 8.012], [2.039, 0.18, 12.3], [0.477, 1.61, 8.155], [4.698, 9.013, 7.56], [1.615, 8.083, 7.347], [9.07, 6.269, 15.236], [10.323, 5.913, 9.586], [4.222, 6.594, 6.841], [10.25, 4.436, 11.636], [7.867, 3.662, 11.04], [10.227, 4.294, 7.497], [6.672, 10.283, 8.875], [4.613, 8.344, 11.249], [2.28, 2.642, 12.898], [5.058, 1.201, 6.495], [8.115, 1.771, 13.581], [3.952, 9.093, 6.097], [10.1, 10.442, 10.011], [4.401, 7.62, 5.56], [2.312, 8.982, 6.138], [0.42, 6.954, 7.275], [7.837, 3.121, 15.852], [8.428, 6.353, 7.773], [4.284, 3.051, 9.892], [5.656, 6.439, 7.583], [0.735, 8.596, 11.731], [4.059, 3.789, 8.436], [3.105, 1.417, 12.192], [3.4, 1.884, 10.645], [7.178, 3.23, 9.657], [4.502, 2.638, 6.044], [7.608, 0.792, 7.976], [0.862, 3.185, 7.972], [8.03, 2.126, 8.847], [7.457, 7.528, 11.192], [3.637, 9.103, 15.482], [0.741, 4.888, 10.443], [9.959, 5.845, 8.014], [2.048, 3.235, 6.872], [8.633, 8.61, 11.145], [10.395, 0.1, 8.409], [6.926, 7.134, 9.723], [1.39, 3.783, 9.399], [3.802, 5.15, 6.24], [4.502, 9.535, 10.138], [4.345, 0.955, 13.132], [8.996, 0.065, 7.547], [1.538, 4.018, 14.877], [7.658, 3.145, 14.276], [0.916, 9.347, 8.148], [1.646, 2.435, 14.399], [5.786, 2.475, 9.947], [6.112, 8.187, 11.88], [6.688, 1.162, 6.66], [1.967, 5.655, 11.134], [2.917, 7.122, 7.756], [8.074, 6.185, 11.85], [3.935, 10.41, 22.391], [1.711, 3.885, 21.744], [7.575, 6.615, 20.539], [6.806, 0.409, 26.502], [4.363, 0.429, 15.091], [7.214, 9.856, 20.12], [8.736, 6.185, 24.862], [9.853, 5.238, 21.79], [4.255, 4.782, 15.761], [10.0, 4.145, 24.121], [1.188, 3.208, 17.208], [8.642, 8.442, 20.842], [8.872, 0.86, 20.185], [9.59, 2.256, 21.363], [7.886, 3.278, 17.85], [5.933, 6.208, 21.592], [0.212, 2.542, 22.928], [5.334, 5.986, 25.372], [9.325, 7.74, 22.694], [5.629, 2.508, 23.47], [2.078, 8.007, 22.171], [3.647, 9.577, 25.33], [5.854, 10.182, 21.783], [10.393, 6.036, 23.552], [7.673, 7.764, 24.156], [3.897, 2.45, 22.445], [10.029, 7.272, 19.921], [7.179, 1.627, 19.022], [6.718, 4.987, 26.346], [9.335, 7.876, 17.5], [0.438, 7.686, 24.626], [5.566, 10.028, 25.312], [2.85, 1.051, 20.764], [6.85, 8.462, 22.349], [7.48, 2.852, 24.412], [6.396, 6.19, 23.578], [0.581, 5.837, 16.959], [4.142, 7.579, 23.392], [2.058, 2.648, 24.247], [1.51, 1.012, 22.279], [2.81, 0.72, 24.074], [6.132, 8.056, 25.482], [7.52, 10.405, 17.183], [1.082, 8.458, 19.065], [4.979, 5.378, 19.766], [6.452, 0.441, 23.695], [4.692, 4.272, 24.349], [7.452, 8.367, 15.661], [3.58, 6.717, 25.874], [2.933, 4.151, 23.367], [2.72, 1.58, 15.258], [9.204, 5.375, 20.02], [8.615, 9.443, 24.773], [9.959, 0.977, 24.217], [4.842, 0.493, 19.913], [8.971, 2.572, 26.451], [8.707, 5.177, 17.804], [1.907, 5.811, 23.839], [4.527, 1.463, 24.898], [2.613, 4.873, 20.144], [3.738, 3.045, 19.954], [8.248, 1.101, 25.332], [5.953, 4.205, 21.901], [10.23, 9.501, 23.588], [8.373, 4.228, 25.547], [6.403, 1.681, 21.604], [2.094, 6.769, 19.593], [9.16, 10.148, 21.893], [2.53, 7.844, 24.63], [1.525, 9.775, 24.378], [5.794, 3.094, 20.226], [5.063, 5.302, 17.813], [6.027, 3.44, 13.924], [0.575, 4.245, 19.365], [5.863, 3.557, 17.949], [7.707, 3.975, 19.812], [1.585, 8.654, 16.904], [5.875, 0.004, 18.427], [3.468, 7.466, 21.993], [0.64, 2.877, 18.611], [4.95, 0.783, 17.093], [3.823, 5.625, 12.974], [2.218, 9.83, 19.87], [4.223, 6.899, 10.614], [6.47, 6.378, 17.063], [4.568, 7.93, 21.022], [5.037, 4.978, 14.181], [1.434, 1.851, 19.364], [7.537, 9.867, 15.744], [9.899, 9.772, 19.515], [5.53, 8.871, 18.23], [1.569, 8.72, 14.261], [2.595, 6.781, 15.564], [9.69, 2.3, 18.473], [6.162, 6.189, 14.311], [1.896, 4.996, 16.426], [6.37, 10.488, 14.951], [3.559, 5.859, 21.796], [8.334, 6.762, 16.668], [8.909, 10.356, 15.138], [2.311, 8.305, 15.621], [2.981, 4.96, 17.924]]}, "structure_after_r2SCAN": {"cell_angstrom": [10.5, 10.5, 32.0], "elements": "Si O O Si Si Si Si O O Si Si O Si O O O O O O Si O O Si O O O O Si O Si O Si O O O O O O Si O O O Si O Si O Si Si O Si O Si Si O O Si O O O O O O O Si O Si O O O O O O O O O O Hf O O O O O O Hf Hf O Hf Hf Hf Hf O Hf O O Hf Hf Hf O O O O O O Hf Hf O O O O O O O Hf O O Hf O O O O O Hf O Hf O O O O O O O Hf O Hf O Hf Hf O O O Hf O Hf Hf O O O O O Mo P P O O O O O O Mo O P O O O O O O Mo O O Mo O P O", "tags": "111001111100101010001101100110101000101010111000011100101001101101110101111211211211111112111211211121221121112122111221211122121221121121112211111111111111111111111111111111", "positions_angstrom": [[9.419, 1.154, 13.849], [4.375, 4.447, 10.863], [3.44, 8.696, 12.378], [3.596, 3.694, 6.888], [5.059, 10.08, 8.708], [8.725, 4.811, 11.956], [3.565, 5.753, 11.278], [9.714, 10.67, 12.619], [0.196, 2.073, 14.255], [1.967, 9.337, 12.631], [6.963, 6.134, 8.476], [6.933, 4.547, 8.766], [9.907, 9.667, 11.372], [4.485, 0.013, 5.498], [8.453, 4.558, 13.511], [4.47, 0.942, 8.012], [2.042, 0.385, 12.196], [0.477, 1.61, 8.155], [4.698, 9.013, 7.56], [1.615, 8.083, 7.347], [8.972, 6.884, 14.98], [10.316, 5.908, 9.58], [4.222, 6.594, 6.841], [10.299, 4.504, 11.663], [7.948, 3.74, 11.012], [10.227, 4.294, 7.497], [6.672, 10.283, 8.875], [4.591, 8.45, 11.25], [2.248, 2.907, 12.767], [5.058, 1.201, 6.495], [8.152, 2.057, 13.424], [3.952, 9.093, 6.097], [10.094, 10.504, 10.004], [4.401, 7.62, 5.56], [2.312, 8.982, 6.138], [0.42, 6.954, 7.275], [7.761, 3.375, 15.769], [8.428, 6.353, 7.773], [4.338, 3.145, 9.903], [5.656, 6.439, 7.583], [0.728, 8.759, 11.75], [4.059, 3.789, 8.436], [3.077, 1.639, 12.147], [3.383, 2.031, 10.59], [7.216, 3.249, 9.676], [4.502, 2.638, 6.044], [7.608, 0.792, 7.976], [0.862, 3.185, 7.972], [8.03, 2.126, 8.847], [7.458, 7.634, 11.143], [3.645, 9.577, 15.458], [0.762, 4.904, 10.433], [9.959, 5.845, 8.014], [2.048, 3.235, 6.872], [8.599, 8.755, 11.162], [10.395, 0.1, 8.409], [6.928, 7.201, 9.676], [1.39, 3.783, 9.399], [3.802, 5.15, 6.24], [4.479, 9.634, 10.142], [4.317, 1.248, 13.091], [8.996, 0.065, 7.547], [1.55, 4.432, 14.718], [7.623, 3.368, 14.196], [0.916, 9.347, 8.148], [1.639, 2.832, 14.287], [5.818, 2.524, 10.002], [6.098, 8.251, 11.839], [6.688, 1.162, 6.66], [1.999, 5.711, 11.036], [2.917, 7.122, 7.756], [8.131, 6.292, 11.729], [3.838, 11.129, 22.258], [1.615, 4.617, 21.592], [7.498, 7.315, 20.384], [6.699, 1.143, 26.355], [4.368, 0.908, 15.096], [7.096, 10.524, 19.966], [8.629, 6.919, 24.715], [9.756, 5.959, 21.632], [4.274, 5.162, 15.655], [9.893, 4.879, 23.974], [1.107, 3.775, 17.072], [8.561, 9.133, 20.691], [8.789, 1.565, 20.078], [9.518, 2.979, 21.211], [7.782, 3.875, 17.718], [5.842, 6.941, 21.444], [0.1, 3.266, 22.814], [5.226, 6.72, 25.225], [9.231, 8.465, 22.548], [5.526, 3.253, 23.335], [1.957, 8.701, 21.944], [3.539, 10.311, 25.183], [5.753, 10.9, 21.664], [10.282, 6.77, 23.413], [7.565, 8.498, 24.009], [3.796, 3.181, 22.303], [9.942, 7.954, 19.761], [7.104, 2.285, 18.887], [6.611, 5.721, 26.199], [9.234, 8.447, 17.288], [0.331, 8.42, 24.479], [5.459, 10.762, 25.165], [2.767, 1.762, 20.648], [6.742, 9.17, 22.196], [7.373, 3.586, 24.266], [6.288, 6.925, 23.425], [0.485, 6.348, 16.653], [4.014, 8.322, 23.221], [1.951, 3.382, 24.1], [1.417, 1.742, 22.142], [2.703, 1.454, 23.928], [6.024, 8.79, 25.335], [7.449, 10.847, 17.15], [1.027, 9.123, 18.978], [4.915, 6.112, 19.602], [6.344, 1.175, 23.548], [4.585, 5.006, 24.202], [7.316, 8.902, 15.499], [3.472, 7.451, 25.727], [2.828, 4.886, 23.236], [2.716, 2.042, 15.191], [9.118, 6.053, 19.874], [8.507, 10.177, 24.626], [9.851, 1.711, 24.07], [4.743, 1.173, 19.782], [8.863, 3.306, 26.304], [8.658, 5.741, 17.572], [1.799, 6.545, 23.693], [4.419, 2.197, 24.752], [2.52, 5.542, 20.011], [3.667, 3.765, 19.806], [8.141, 1.835, 25.186], [5.864, 4.937, 21.746], [10.124, 10.23, 23.455], [8.265, 4.962, 25.4], [6.316, 2.393, 21.456], [2.022, 7.421, 19.395], [9.019, 10.865, 21.757], [2.422, 8.578, 24.483], [1.417, 10.509, 24.231], [5.728, 3.804, 20.093], [4.964, 5.975, 17.676], [5.998, 3.652, 13.828], [0.474, 4.916, 19.184], [5.788, 4.247, 17.822], [7.631, 4.659, 19.658], [1.56, 9.141, 16.821], [5.815, 0.57, 18.378], [3.357, 8.178, 21.819], [0.541, 3.523, 18.491], [4.957, 1.405, 17.007], [3.821, 5.82, 12.897], [2.142, 10.531, 19.734], [4.18, 7.043, 10.555], [6.404, 6.951, 16.873], [4.454, 8.657, 20.859], [5.074, 5.228, 14.094], [1.354, 2.541, 19.269], [7.49, 10.38, 15.695], [9.798, 10.452, 19.394], [5.326, 9.472, 18.169], [1.574, 9.106, 14.232], [2.658, 7.246, 15.531], [9.607, 2.937, 18.348], [6.234, 6.413, 14.166], [1.831, 5.483, 16.255], [6.388, 11.096, 14.891], [3.473, 6.572, 21.638], [8.268, 7.301, 16.461], [8.912, 10.816, 15.158], [2.334, 8.764, 15.586], [2.872, 5.54, 17.752]]}, "run_times": ["melt and quench of 2 cells with the learned potential PET-MAD, 64 runs (174 atoms): 2,265 to 5,448 s each on 4 vCPUs (AMD EPYC, Intel Xeon).", "r²SCAN relaxation, 127 runs (174 atoms): 117 to 1,138 s each on 16 vCPUs (AMD EPYC, Intel Xeon).", "HSE06 single point, 4 runs (174 atoms): 547 to 857 s each on 16 vCPUs (AMD EPYC)."]}